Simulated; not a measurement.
{"formula": "CaNi2SiAs", "space_group": "I4mm", "property": "electric field gradients and quadrupole couplings", "method": {"name": "r²SCAN", "program": "our DFT code", "known_error": "In our tests on 74 crystals, 83 quadrupole couplings of various elements lay typically 10% from the measured ones, and within 25% four times in five, though small ones can be far off."}, "notes": ["The gradients are for atoms at rest. Vzz is the tensor's principal value of largest size. A coupling is the size of eQVzz/h, for the isotope's tabulated quadrupole moment Q (Stone, IAEA, INDC(NDS)-0833, 2021).", "The gradient at Ni is less sure than the known error says. In our repeats of gradients over 0.3 × 10²¹ V/m² that passed our other checks, our DFT code's and VASP's sizes differed by over a quarter at 17 of 48 sites of Ni and 12 of 44 of Ir, against 4% of all others."], "caution": "Some of these results are doubtful; see the notes after them.", "structure": {"cell": {"a": 3.992, "c": 9.776}, "sites": [["Ca", "2a", 0, 0, 0], ["Ni", "4b", 0, 0.5, 0.246], ["Si", "2a", 0, 0, 0.6335], ["As", "2a", 0, 0, 0.3761]], "relaxed_in": "r²SCAN", "starting_structure": "a calculated one from the Open Quantum Materials Database"}, "values": {"sites": {"Ca": {"Vzz_1e21_V_per_m2": -0.54, "asymmetry": 0.0, "isotope": "43Ca", "quadrupole_coupling_size_MHz": 0.537, "highest_NQR_line_MHz": 0.115}, "Ni": {"Vzz_1e21_V_per_m2": -1.07, "asymmetry": 0.41, "isotope": "61Ni", "quadrupole_coupling_size_MHz": 4.18, "highest_NQR_line_MHz": 2.15}, "Si": {"Vzz_1e21_V_per_m2": 3.99, "asymmetry": 0.0}, "As": {"Vzz_1e21_V_per_m2": 9.99, "asymmetry": 0.0, "Vzz_axis": "along c (towards a neighbouring Si)", "isotope": "75As", "quadrupole_coupling_size_MHz": 75.1, "highest_NQR_line_MHz": 37.5}}}, "ground_state": {"method": "r²SCAN", "program": "our DFT code", "energy_above_hull_meV_per_atom": 118, "magnetic_order": "none"}, "notes_on_the_results": {"notes": ["By Löwdin's projections, As's p orbital along the axis of Vzz holds 1.16 electrons, and the two across it 1.37 each on average. These counts move charge from anions to cations, so they compare only between sites with like neighbours, and to about 0.03 electron. In our tests such counts followed large changes of a gradient, but not always those of about 10%.", "At Ca, Ni and Si, a coarser mesh of k-points may change the gradient by up to a quarter, or by 0.04 × 10²¹ V/m² where it is small."]}, "run_times": {"this_property": ["Our DFT code, r²SCAN single point with electric field gradients, 2 runs (5 atoms): 25 s (3,087 k-points) and 41 s (5,400 k-points) on 4 vCPUs (AMD EPYC).", "Our DFT code, r²SCAN single point (5 atoms, 1,125 k-points): 16 s on 4 vCPUs (AMD EPYC).", "Together these used 5.5 vCPU-minutes."]}}